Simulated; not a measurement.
{"formula": "Co3(BO3)2", "space_group": "P2_12_12", "property": "phonon spectrum", "method": {"name": "harmonic phonons by finite displacements in r²SCAN+U", "program": "The DFT code for the forces and phonopy 4.13 for the interpolation, with our own scripts for the force constants and sums", "known_error": "In our tests of r²SCAN on magnetic insulators, mostly with a U, the highest optical frequency at Γ, without any longitudinal shift, was typically 1% from the measured one and at worst 35% (17 crystals), and the entropy, which lacks the spins' part, up to 22% too low (4)."}, "notes": ["The force constants are from frozen waves at 8 distinct wavevectors, on a superlattice that is at least 9 Å across.", "Its magnetic state has less symmetry than its space group, as has any distortion that comes with it, which can split modes, and where it makes two kinds of one named point, the softer is listed.", "The LO–TO splitting is from Born charges and ε∞ found by perturbation theory with PBEsol+U, on the crystal as relaxed in PBEsol+U, so the longitudinal modes and the highest frequency are less sure than the rest.", "The optical frequencies at Γ are without the shift of the longitudinal modes.", "On a superlattice under 10 Å across the displacements may be off by 5% or more, since it has few of the long waves on which they rest.", "The sums over the modes are given whether or not the crystal survives to each temperature, and leave out anharmonicity, thermal expansion and the spins' part.", "An instability between the calculated wavevectors could be missed, as could a weak one to a uniform strain.", "The Debye temperature is that of a Debye spectrum with the same mean frequency, and can lie far from the usual one, which rests on the sound waves.", "The dispersion's lines are in the reciprocal axes of the conventional cell, and run from Γ up to the wave that doubles the primitive cell. A point with * is interpolated, which is least sure for the lowest branches, and can make a real mode imaginary. At ζ = 0 the longitudinal modes have their shift for that direction. On a superlattice under 10 Å across, a low mode with * can be off by half or more, as one was in our test of HfVGe. The moments make some equivalent directions unlike. Each line is only one of those, and its indices don't say which.", "Wavevectors q are in the reciprocal axes of the conventional cell.", "The remaining notes are on the crystal's structure and ground state.", "The crystal's structure is within 0.1 Å of space group Pnnm.", "In our tests on oxides, the gap in r²SCAN with a U missed measured ones by 0.5 eV on average, and was about as often too wide as too narrow.", "r²SCAN+U can choose the wrong magnetic order, or give one to a crystal that really has none.", "With a U, an order of the d orbitals can distort a crystal far more than it really does."], "caution": "Some of these results are doubtful; see the notes after them.", "values": {"has_imaginary_modes": false, "highest_frequency_cm-1": 1376, "optical_frequencies_at_gamma_cm-1": [117, 124, 135, 136, 137, 154, 165, 170, 173, 179, 186, 189, 219, 224, 232, 250, 255, 264, 279, 282, 286, 293, 299, 306, 306, 310, 319, 329, 337, 342, 348, 349, 380, 385, 386, 404, 406, 412, 479, 546, 569, 573, 590, 614, 615, 659, 668, 680, 684, 764, 766, 900, 903, 918, 920, 1158, 1174, 1178, 1252, 1252, 1270, 1276, 1286], "highest_longitudinal_frequency_at_gamma_cm-1": 1369, "frequencies_at_zone_boundary_cm-1": {"q = (0, 0, 1/2)": [61, 62, 73, 78, 124, 126, 153, 156, 160, 167, 180, 180, 186, 191, 202, 206, 217, 218, 228, 234, 261, 264, 284, 289, 296, 296, 314, 318, 319, 322, 345, 345, 360, 361, 366, 370, 392, 393, 394, 397, 455, 457, 556, 560, 583, 584, 614, 615, 663, 664, 682, 683, 765, 765, 900, 902, 919, 919, 1166, 1168, 1257, 1259, 1262, 1268, 1290, 1293], "q = (0, 1/2, 0)": [89, 89, 102, 102, 122, 122, 151, 151, 159, 159, 178, 178, 186, 186, 187, 187, 239, 239, 252, 252, 271, 271, 287, 287, 295, 295, 303, 303, 325, 325, 345, 345, 355, 355, 369, 369, 376, 376, 411, 411, 436, 436, 562, 562, 581, 581, 645, 645, 651, 651, 729, 729, 757, 757, 906, 906, 915, 915, 1165, 1165, 1225, 1225, 1253, 1253, 1275, 1275], "q = (1/2, 1/2, 0)": [98, 98, 139, 139, 142, 142, 156, 156, 177, 177, 180, 180, 193, 193, 206, 206, 228, 228, 246, 246, 252, 252, 271, 271, 290, 290, 301, 301, 317, 317, 331, 331, 373, 373, 383, 383, 384, 384, 404, 404, 416, 416, 584, 584, 585, 585, 612, 612, 637, 637, 726, 726, 736, 736, 911, 911, 913, 913, 1185, 1185, 1201, 1201, 1296, 1296, 1321, 1321], "q = (0, 1/2, 1/2)": [103, 103, 117, 117, 129, 129, 140, 140, 167, 167, 175, 175, 186, 186, 204, 204, 225, 225, 243, 243, 274, 274, 289, 289, 294, 294, 308, 308, 326, 326, 336, 336, 352, 352, 370, 370, 380, 380, 406, 406, 439, 439, 570, 570, 575, 575, 646, 646, 651, 651, 738, 738, 742, 742, 905, 905, 915, 915, 1187, 1187, 1216, 1216, 1259, 1259, 1268, 1268], "q = (1/2, 1/2, 1/2)": [108, 108, 135, 135, 146, 146, 166, 166, 167, 167, 185, 185, 193, 193, 201, 201, 210, 210, 244, 244, 261, 261, 266, 266, 295, 295, 302, 302, 321, 321, 331, 331, 373, 373, 384, 384, 387, 387, 392, 392, 426, 426, 581, 581, 583, 583, 614, 614, 638, 638, 726, 726, 736, 736, 911, 911, 913, 913, 1184, 1184, 1200, 1200, 1297, 1297, 1321, 1321], "q = (1/2, 0, 1/2)": [111, 114, 116, 117, 145, 147, 151, 152, 169, 170, 184, 184, 189, 192, 204, 204, 217, 220, 229, 230, 240, 241, 257, 258, 289, 292, 300, 300, 347, 349, 353, 356, 358, 359, 378, 381, 389, 390, 404, 404, 430, 431, 576, 576, 584, 584, 613, 614, 639, 640, 682, 682, 762, 762, 906, 906, 918, 918, 1183, 1184, 1201, 1203, 1270, 1270, 1367, 1368], "q = (1/2, 0, 0)": [111, 113, 115, 117, 143, 144, 153, 154, 168, 168, 177, 177, 193, 193, 206, 206, 214, 216, 235, 238, 247, 247, 257, 257, 280, 283, 307, 309, 338, 341, 353, 353, 366, 366, 374, 375, 386, 387, 411, 411, 425, 425, 577, 577, 588, 588, 611, 612, 637, 637, 682, 683, 762, 762, 906, 906, 918, 919, 1172, 1172, 1216, 1216, 1269, 1269, 1368, 1369]}, "dispersion_cm-1": {"(ζ, 0, 0)": {"ζ = 0": [0, 0, 0, 117, 124, 135, 137, 137, 154, 170, 171, 173, 179, 187, 189, 219, 225, 232, 250, 255, 264, 279, 282, 286, 293, 299, 306, 306, 310, 329, 332, 337, 348, 348, 380, 385, 386, 392, 406, 412, 427, 479, 546, 569, 573, 590, 615, 615, 659, 668, 684, 689, 764, 766, 900, 903, 918, 920, 1158, 1175, 1178, 1252, 1269, 1276, 1286, 1369], "ζ = 1/4*": [64, 73, 119, 124, 137, 140, 144, 148, 165, 170, 173, 176, 180, 181, 196, 206, 220, 224, 241, 249, 252, 268, 272, 279, 285, 296, 307, 308, 318, 320, 339, 342, 359, 364, 371, 374, 386, 402, 409, 410, 422, 459, 563, 575, 580, 591, 613, 613, 643, 652, 685, 686, 763, 764, 904, 904, 918, 920, 1166, 1174, 1186, 1255, 1264, 1269, 1320, 1375], "ζ = 1/2": [111, 113, 115, 117, 143, 144, 153, 154, 168, 168, 177, 177, 193, 193, 206, 206, 214, 216, 235, 238, 247, 247, 257, 257, 280, 283, 307, 309, 338, 341, 353, 353, 366, 366, 374, 375, 386, 387, 411, 411, 425, 425, 577, 577, 588, 588, 611, 612, 637, 637, 682, 683, 762, 762, 906, 906, 918, 919, 1172, 1172, 1216, 1216, 1269, 1269, 1368, 1369]}, "(0, ζ, 0)": {"ζ = 0": [0, 0, 0, 117, 126, 135, 136, 137, 154, 165, 170, 176, 179, 186, 189, 219, 224, 240, 250, 255, 264, 279, 282, 286, 293, 299, 306, 309, 319, 329, 337, 339, 342, 349, 368, 380, 386, 404, 406, 408, 412, 479, 546, 569, 573, 590, 614, 632, 659, 668, 680, 748, 764, 766, 900, 903, 918, 920, 1158, 1174, 1178, 1252, 1252, 1270, 1285, 1288], "ζ = 1/4*": [47, 54, 102, 112, 131, 137, 137, 141, 150, 156, 163, 170, 173, 192, 206, 212, 219, 245, 255, 257, 262, 267, 280, 285, 290, 308, 310, 314, 319, 319, 336, 342, 344, 358, 367, 375, 389, 390, 405, 412, 414, 466, 552, 570, 574, 588, 628, 637, 656, 663, 694, 750, 757, 763, 902, 905, 917, 918, 1160, 1170, 1193, 1251, 1252, 1266, 1271, 1283], "ζ = 1/2": [89, 89, 102, 102, 122, 122, 151, 151, 159, 159, 178, 178, 186, 186, 187, 187, 239, 239, 252, 252, 271, 271, 287, 287, 295, 295, 303, 303, 325, 325, 345, 345, 355, 355, 369, 369, 376, 376, 411, 411, 436, 436, 562, 562, 581, 581, 645, 645, 651, 651, 729, 729, 757, 757, 906, 906, 915, 915, 1165, 1165, 1225, 1225, 1253, 1253, 1275, 1275]}, "(0, 0, ζ)": {"ζ = 0": [0, 0, 0, 117, 124, 135, 136, 137, 154, 165, 172, 173, 179, 186, 189, 219, 224, 232, 250, 255, 264, 279, 282, 286, 293, 305, 306, 310, 319, 329, 335, 342, 348, 349, 380, 383, 385, 386, 404, 406, 412, 482, 546, 569, 573, 593, 614, 615, 659, 668, 680, 684, 764, 766, 900, 903, 918, 920, 1158, 1174, 1252, 1252, 1268, 1276, 1282, 1286], "ζ = 1/4*": [31, 38, 73, 93, 107, 136, 146, 150, 159, 166, 172, 178, 186, 188, 191, 216, 222, 228, 235, 248, 253, 273, 285, 289, 291, 301, 312, 313, 320, 328, 342, 347, 348, 350, 374, 379, 387, 389, 398, 402, 430, 475, 550, 566, 576, 590, 614, 615, 660, 667, 681, 683, 764, 766, 900, 903, 918, 920, 1161, 1172, 1254, 1255, 1266, 1273, 1286, 1290], "ζ = 1/2": [61, 62, 73, 78, 124, 126, 153, 156, 160, 167, 180, 180, 186, 191, 202, 206, 217, 218, 228, 234, 261, 264, 284, 289, 296, 296, 314, 318, 319, 322, 345, 345, 360, 361, 366, 370, 392, 393, 394, 397, 455, 457, 556, 560, 583, 584, 614, 615, 663, 664, 682, 683, 765, 765, 900, 902, 919, 919, 1166, 1168, 1257, 1259, 1262, 1268, 1290, 1293]}}, "density_of_states": {"bin_width_cm-1": 100, "percent_of_modes": [2, 20, 17, 19, 5, 6, 7, 5, 0, 6, 0, 4, 7, 2]}, "mean_frequency_cm-1": 489, "mean_frequency_by_element_cm-1": {"Co": 201, "B": 880, "O": 503}, "debye_temperature_of_the_mean_frequency_K": 938, "widest_gap_cm-1": 238, "branch_groups": [{"branches": 42, "range_cm-1": [0, 482], "kinetic_energy_percent": {"O": 51, "Co": 43}}, {"branches": 4, "range_cm-1": [546, 593], "kinetic_energy_percent": {"O": 93}}, {"branches": 4, "range_cm-1": [607, 668], "kinetic_energy_percent": {"O": 84, "B": 15}}, {"branches": 4, "range_cm-1": [680, 766], "kinetic_energy_percent": {"B": 65, "O": 34}}, {"branches": 4, "range_cm-1": [900, 920], "kinetic_energy_percent": {"O": 99}}, {"branches": 8, "range_cm-1": [1158, 1376], "kinetic_energy_percent": {"B": 74, "O": 26}}], "zero_point_energy_meV_per_atom": 91.0, "vibrational_free_energy_meV_per_atom": {"50 K": 91, "100 K": 90, "200 K": 83, "298 K": 70, "600 K": -2, "1000 K": -149}, "vibrational_entropy_J_per_K_mol_atoms": {"50 K": 0.6, "100 K": 3.3, "200 K": 9.9, "298 K": 15.8, "600 K": 29.3, "1000 K": 40.9}, "isochoric_heat_capacity_J_per_K_mol_atoms": {"50 K": 1.8, "100 K": 6.4, "200 K": 12.9, "298 K": 16.6, "600 K": 21.6, "1000 K": 23.5}, "isochoric_specific_heat_at_298_K_J_per_g_K": 0.618, "mean_on_site_force_constant_N_per_m": {"Co": 169, "B": 592, "O": 316}, "rms_displacement_along_one_axis_at_298_K_Å": {"Co": 0.073, "B": 0.07, "O": 0.077}, "rms_displacement_along_one_axis_at_0_K_Å": {"Co": 0.041, "B": 0.052, "O": 0.054}, "rms_displacement_by_axis_at_298_K_Å": {"Co": {"a": 0.073, "b": 0.073, "c": 0.074}, "B": {"a": 0.065, "b": 0.073, "c": 0.073}, "O": {"a": 0.07, "b": 0.084, "c": 0.075}}}, "structure": {"cell": {"a": 4.536, "b": 5.479, "c": 8.44}, "sites": [["Co", "2a", 0, 0, 0.061], ["Co", "2a", 0, 0, 0.4321], ["Co", "2b", 0, 0.5, 0.2519], ["B", "4c", 0.0412, 0.7458, 0.7493], ["O", "4c", 0.1936, 0.793, 0.6101], ["O", "4c", 0.1993, 0.7921, 0.8871], ["O", "4c", 0.2485, 0.8177, 0.2485]], "relaxed_in": "r²SCAN+U (U = 2.3 eV on Co)", "starting_structure": "a measured one from the Crystallography Open Database"}, "ground_state": {"method": "r²SCAN+U", "program": "dft", "energy_above_hull_meV_per_atom": 10, "magnetic_order": "antiferromagnetic"}, "notes_on_the_results": {"notes": ["The zone's boundary is listed only where a wave doubles the cell. The softest mode there has 60% of its kinetic energy on Co and 33% on O, and moves the atoms mostly along b.", "The forces are those of its calculated antiferromagnetic order at 0 K.", "Its d or f orbitals are ordered, and how its modes split depends on which of their states the search found.", "The remaining notes are on the crystal's structure and ground state.", "The crystal's relaxation began in space group Pnnm with 22 atoms in the primitive cell, and didn't keep that symmetry."]}, "run_times": {"this_property": ["r²SCAN+U single point, 281 runs (spin-polarised): from 2.6 min (44 atoms, 48 k-points) to 58 min (88 atoms, 24 k-points) on 16 vCPUs, summing to 74 h.", "r²SCAN+U single point, 17 runs (spin-polarised): from 4.8 min (44 atoms, 48 k-points) to 22 min (88 atoms, 24 k-points) on 32 vCPUs, summing to 3.6 h.", "PBEsol+U single point, 3 runs (44 atoms, spin-polarised): from 30 s to 3.5 min (both of those: 24 k-points) on 16 vCPUs, summing to 7.0 min.", "PBEsol+U search for the lowest filling of the orbitals (44 atoms, 9 k-points, spin-polarised, light settings): 4.7 min on 4 vCPUs (Intel Xeon).", "PBEsol+U relaxation (44 atoms, 24 k-points, spin-polarised, 15 steps): 8.7 min on 16 vCPUs (Intel Xeon).", "PBEsol+U single point with band energies, 2 runs (44 atoms, 96 k-points, spin-polarised): 74 s (bands at 51 k-points) and 2.0 min (bands at 70 k-points) on 16 vCPUs.", "PBEsol+U DFPT permittivity and Born charges with their ground state (44 atoms, 45 k-points, 96-point k-mesh for the field's response in a reduced basis, spin-polarised): 5.2 min on 32 vCPUs (AMD EPYC).", "phonopy, phonon spectrum and thermal properties from given force constants (22 atoms): 18 s on 4 vCPUs (Intel Xeon).", "phonopy, phonon density of states from given force constants (22 atoms): 7 s on 4 vCPUs (Intel Xeon).", "phonopy, phonon dispersion from given force constants (22 atoms): 2 s on 4 vCPUs (Intel Xeon).", "Together these used 1312 vCPU-hours."]}}